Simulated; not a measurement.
{"formula": "Ca2Ir12P7", "space_group": "P-3", "property": "plasma frequency and Fermi velocity", "method": {"name": "r²SCAN", "program": "The DFT code and BoltzTraP2 26.3.1", "known_error": "In our tests on 28 metals, its plasma frequencies missed the measured ones by 13% in the median and were mostly too high, most of all in the magnets Fe and FeSn, at 1.7 and 2.6 times the measured."}, "notes": ["BoltzTraP2 interpolated the bands from 2784 irreducible k-points. The sums over the Fermi surface are at 300 K, without spin–orbit coupling. The plasma frequency is Drude's, unscreened. All electrons are taken to have one mean free path λ, which isn't calculated. Correlations that make electrons heavier are left out."], "caution": "The crystal's structure or ground state is in some doubt; see the notes after the results.", "structure": {"cell": {"a": 9.517, "c": 3.93}, "sites": [["Ca", "2d", "1/3", "2/3", 0.2476], ["Ir", "6g", 0.066, 0.4494, 0.7515], ["Ir", "6g", 0.1033, 0.2604, 0.257], ["P", "1a", 0, 0, 0], ["P", "6g", 0.125, 0.7143, 0.743]], "relaxed_in": "r²SCAN", "starting_structure": "a calculated one from the Materials Project"}, "values": {"plasma_frequency_eV": 2.31, "rms_fermi_velocity_1e5_m_per_s": 2.41, "resistivity_times_mean_free_path_1e-16_ohm_m2": 24.2, "lowest_plasma_frequency_eV": 2.12, "highest_plasma_frequency_eV": 2.65, "resistivity_times_mean_free_path_along_best_axis_1e-16_ohm_m2": 17.9, "resistivity_times_mean_free_path_along_worst_axis_1e-16_ohm_m2": 29.4}, "ground_state": {"method": "r²SCAN", "program": "dft", "energy_above_hull_meV_per_atom": 25, "magnetic_order": "none"}, "notes_on_the_results": {"notes": ["The plasma frequency is 2.12 eV in the ab plane and 2.65 along c, with a root mean square of 2.31. On their own k-mesh, these sums have 0.52 states per eV and atom at the Fermi level.", "The resistivity times λ is 29.4 × 10⁻¹⁶ Ω m² in the ab plane and 17.9 along c, with a harmonic mean of 24.2.", "The remaining notes are on the crystal's structure and ground state.", "Learned potentials relaxed some other structures of this formula and put them higher, and DFT didn't calculate them, so one may still be lower."]}, "run_times": {"this_property": ["r²SCAN single point with band energies, 13 runs (21 atoms, 160 k-points): from 17 s (bands at 55 k-points) to 60 s (bands at 696 k-points) on 16 vCPUs, summing to 9.3 min.", "BoltzTraP2, band interpolation and Boltzmann transport, 5 runs (21 atoms, 7 bands): from 4 s (55 irreducible k-points) to 42 s (2,784 irreducible k-points) on 4 vCPUs (Intel Xeon), summing to 62 s.", "Together these used 2.6 vCPU-hours."]}}